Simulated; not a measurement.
{"formula": "AgGaSiSe4", "space_group": "I-4", "property": "point defect", "of": {"defect": "N on Se's site"}, "method": {"name": "HSE06 supercell at one k-point, with the atoms held where r²SCAN+rVV10 left them after a search in PBEsol, and corrected for its size", "program": "VASP 6.6.1, with our DFT code for the band gap and the permittivities, and pydefect 0.10.1 for the correction"}, "notes": ["Charges from +1 to −1 were calculated, in a supercell of 56 atoms whose images lie 11.5 Å apart. There, at one mean-value k-point, away from Γ, VASP relaxed ten defect structures with PBEsol, and then, with r²SCAN+rVV10, the best at each charge that the defect held. A relaxation stops, often at its first step in the second functional, once it is predicted to gain under 4 meV more in the first or 8 meV in the second, and that gain is counted. One that runs out of steps may have up to 50 meV left. The size correction (after Kumagai and Oba) uses a static permittivity of 9.3 to 10.0 by axis.", "Only the nearest neighbours are listed, so longer bonds may be left out.", "The remaining notes are on the crystal's structure and ground state.", "r²SCAN+rVV10 puts Cu's and Ag's filled d levels too high, so such a compound's gap is typically 0.6 to 1.1 eV too narrow, and can close."], "caution": "Some of these results are doubtful; see the notes after them.", "values": {"host_band_gap_eV": 2.64, "stable_charges": [0, -1], "transition_levels": [{"charges": "0/-1", "above_valence_band_eV": null, "below_conduction_band_eV": null}]}, "structure": {"cell": {"a": 5.749, "c": 10.253}, "sites": [["Ag", "2a", 0, 0, 0], ["Ga", "2c", 0, 0.5, 0.25], ["Si", "2b", 0, 0, 0.5], ["Se", "8g", 0.2146, 0.2336, 0.6346]], "relaxed_in": "r²SCAN+rVV10", "starting_structure": "a guess, made by putting other elements into a structure that a learned potential had relaxed, and scaling its cell"}, "ground_state": {"method": "r²SCAN+rVV10", "program": "our DFT code", "energy_above_hull_meV_per_atom": 0, "magnetic_order": "none"}, "notes_on_the_results": {"notes": ["VASP then ran HSE06 on two of the defect's structures and on the perfect cell, with the atoms held. Those are the states that were stable in r²SCAN or might become so, and the hybrid hasn't tested any other charge. The valence-band top is the perfect cell's highest level, moved by r²SCAN's step from its k-point to the true top, and the gap of 2.6 eV is HSE06's by our DFT code.", "A carrier is widely spread in the hybrid. In so small a cell its exchange with itself and the size correction then make its level too deep, so that isn't settled. In our tests such acceptors came out 0.15 to 0.35 eV deeper than measured.", "As the Fermi level rises through the gap, the defect's charge goes from 0 to −1. (0/−1) isn't settled, and came out 0.30 eV above the valence-band top and 2.34 eV below the conduction-band bottom. No positive state was found to be stable in the gap.", "Counting from the valence-band top, the study from r²SCAN+rVV10's energies, in the same gap, has (0/−1) at 0.14 eV.", "At a charge of −1, it has 1 Si at 1.66 Å, 1 Ga at 1.86 Å and 1 Ag at 2.22 Å, where Se had 1 Si at 2.29 Å, 1 Ga at 2.43 Å and 1 Ag at 2.63 Å, and lies 0.5 Å off the site. At a charge of 0, with one unpaired electron and 54% of the atoms' spin on one N, one Ag and one Se, it has 1 Si at 1.67 Å, 1 Ga at 1.89 Å and 1 Ag at 2.20 Å, where Se had 1 Si at 2.29 Å, 1 Ga at 2.43 Å and 1 Ag at 2.63 Å, and lies 0.6 Å off the site.", "At a charge of 0 a carrier has a wide orbital, which in so small a cell gains up to 0.10 eV too much by exchange with itself, so it may be bound that much less.", "HSE06 often makes so wide a gap too narrow, by a few tenths of an eV or, in the widest, by over 2 eV, so levels may lie further from one edge or both than is given, and one just inside the true gap may be missed."], "on_the_method": {"known_error": "Only two deep acceptors' levels were checked, which were 0.06 and 0.13 eV deeper than measured."}}, "run_times": {"this_property": ["Our DFT code, r²SCAN single point, 2 runs (7 atoms): 9 s (4×4×4 k-mesh) and 13 s (245 k-points) on 4 vCPUs (AMD EPYC).", "Our DFT code, r²SCAN single point with band energies, 2 runs (7 atoms, 4×4×4 k-mesh): 8 s (bands at 13 k-points) and 14 s (bands at 63 k-points) on 4 vCPUs (AMD EPYC).", "Our DFT code, HSE06 single point with band energies (7 atoms, 4×4×4 k-mesh, bands at 3 k-points): 2.2 min on 16 vCPUs (Intel Xeon).", "Our DFT code, r²SCAN single point with band energies (7 atoms, 5×5×5 k-mesh, bands at 4 k-points): 14 s on 4 vCPUs (Intel Xeon).", "Our DFT code, r²SCAN DFPT Γ-point phonons, permittivity and Born charges with their ground state (7 atoms, 5×5×5 k-mesh, further k-points of its own for the field's response): 51 s on 16 vCPUs (Intel Xeon).", "pydefect, finite-size charge corrections, 12 runs: 2 s each on 4 vCPUs, summing to 24 s.", "Its runs, timed or not, include those on the perfect crystal, and the semilocal search for the defect's structures."]}}